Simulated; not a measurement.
{"formula": "TiTa4Nb4", "space_group": "I4/mmm", "property": "magnetic moments under pressure", "method": {"name": "r²SCAN, from cells of slightly less and more volume with the shape and atoms relaxed, at 0 K", "program": "dft", "known_error": "In our tests of r²SCAN on three strongly magnetic metals, the net moment's fall with pressure was within 12% of the measured one in two of them, but three times too small in YFe₂, and in 29 crystals whose d ln m/d ln V was 1 or more, another meta-GGA found no magnetic order in half, and typically differed by a factor of two in the rest."}, "notes": ["The values leave out spin–orbit coupling."], "caution": "The crystal's structure or ground state is in some doubt; see the notes after the results.", "values": {"log_moment_slope_with_log_volume": 7.88, "hydrostatic_bulk_modulus_GPa": 176}, "structure": {"cell": {"a": 9.88, "c": 3.305}, "sites": [["Ti", "2a", 0, 0, 0], ["Ta", "8h", 0.3333, 0.3333, 0], ["Nb", "8i", 0.3321, 0, 0]], "relaxed_in": "r²SCAN", "starting_structure": "a calculated one from the Alexandria database"}, "ground_state": {"method": "r²SCAN", "program": "dft", "energy_above_hull_meV_per_atom": 26, "magnetic_order": "antiferromagnetic"}, "notes_on_the_results": {"notes": ["With 2% less and more volume (steps of 0.02 in ln V), and the shape and atoms relaxed, in the same magnetic order, the pressure changes by +3.65 and −3.38 GPa, which is a bulk modulus of 176 GPa. Each 1% of volume changes a by 0.32% and c by 0.36%.", "The integral of the spin density's size, which is 0.16 μB per atom, changes by −16.02% when squeezed and by +15.50% when stretched, so d ln m/d ln V is 7.88.", "The remaining notes are on the crystal's structure and ground state.", "Only some starts reach its moments, and DFT often gives such a metal moments that the real one lacks, so this one's may not be real."]}, "run_times": {"this_property": ["r²SCAN relaxation in a fixed cell, 9 runs (18 atoms, 288 k-points, spin-polarised): from 64 s (2 steps) to 2.6 min (4 steps) on 16 vCPUs (Intel Xeon), summing to 15 min."]}}